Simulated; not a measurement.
{"material": "amorphous Hf₀.₉Al₀.₁O₁.₁₉N₀.₅₁ on 4H-SiC", "family": "amorphous insulators on GaN and silicon carbide", "design": {"channel": "4H-SiC", "host": "Hf", "guest": "Al", "share": 0.1, "nitrogen": 0.3}, "what": "one periodic stack of amorphous Hf₀.₉Al₀.₁O₁.₁₉N₀.₅₁ and 4H-SiC(0001), with two interfaces", "formula": "Al4Hf33C120H24N22O51Si120", "method": "Quenched from the melt with the learned potential PET-MAD, and partly relaxed in r²SCAN with the channel's inner planes held. The barriers use this stack's line-up, HSE06 edges for the channel, and dielectric-dependent PBE0 edges for the vibrating glass. The channel is two mirrored halves, whose backs are capped with hydrogen and face each other across a gap.", "check_against_measurements": {"summary": "Barriers for holes were compared with 18 photoemission values from three groups, mostly of simple oxides on GaN. A change of insulator within one group's values was 0.63 eV off, against 1.03 eV for predicting no change, but among the metal oxides alone it was hardly better than predicting no change. Barriers for electrons failed the same check (1.6 eV off, no better than no change), and oxynitrides, the interface's own dipole and the other properties are unchecked.", "properties": {"barrier for holes": {"bar": "missed, with an error in a change of 0.63 eV, where 0.5 was allowed and predicting no change gives 1.03", "least_change_taken_as_resolved": "0.65 eV"}}, "failed": {"barrier for electrons": "an error in a change of 1.63 eV, against a bar of 0.50 and 1.60 for predicting no change"}}, "known_limit": "Against 12 measured cases on GaN and SiC, ten of this method's conduction edges were within about 0.8 eV, as often high as low. MgO's was about 3 eV too low, and that of an oxide of Al and Ti 1.5 eV too high. So a change in the barrier for electrons between insulators was no better than predicting none.", "caveats": ["By our own rule, a cell is partly crystallised if its cations' strongest Bragg peak is over half a perfect crystal's. Glassy ones have 0.15 to 0.4 of it, and some lie between.", "The hybrid's gaps of these glasses can miss those of real films by about 2 eV either way. Silica's is 9.9 eV against a measured 8.9 (Afanas'ev and Stesmans, 2000), and MgO's barriers on GaN are 2.3 eV for holes and 0.1 for electrons, against a measured 1.2 and 2.8 (Supardan and colleagues, 2019)."], "against_photoemission": "This very pair wasn't compared. In the check's HfO₂ on 4H-SiC, the insulator's conduction edge over the channel's valence edge is 0.23 eV above one group's measured value, and the barrier for holes is 0.57 eV above one group's measured value. Nitrogen moves the valence edge, and this design may miss by another amount.", "quench_ps": 13.8, "partly_crystallised": false, "strongest_bragg_peak_of_the_cations": 0.457, "barriers_ev": {"electrons": 0.353, "holes": 0.89}, "r2scan_gap_at_one_k_point_ev": 2.974, "largest_force_left_ev_angstrom": 0.282, "structure_from_learned_potential": {"lattice_angstrom": [[9.228, 5.328, 0.0], [-9.228, 5.328, 0.0], [0.0, 0.0, 43.637]], "sites_fractional": [["Si", 0.9966, 0.5019, 0.629], ["Si", 0.1628, 0.8332, 0.6283], ["Si", 0.9997, 0.0024, 0.6278], ["Si", 0.1639, 0.3338, 0.6273], ["Si", 0.3363, 0.6698, 0.6284], ["Si", 0.333, 0.1701, 0.6272], ["Si", 0.5, 0.5054, 0.6285], ["Si", 0.6688, 0.8387, 0.6263], ["Si", 0.4963, 0.0008, 0.6281], ["Si", 0.666, 0.3352, 0.6286], ["Si", 0.832, 0.669, 0.6292], ["Si", 0.8331, 0.1666, 0.6276], ["C", 0.1667, 0.6675, 0.6149], ["C", 0.3301, 0.0008, 0.6141], ["C", 0.1666, 0.1686, 0.6132], ["C", 0.332, 0.5019, 0.614], ["C", 0.4993, 0.8364, 0.6134], ["C", 0.5002, 0.337, 0.6139], ["C", 0.6666, 0.6693, 0.6136], ["C", 0.8348, 0.0035, 0.6127], ["C", 0.6651, 0.1669, 0.6145], ["C", 0.832, 0.5019, 0.6139], ["C", 0.9987, 0.8345, 0.6141], ["C", 0.9981, 0.3358, 0.614], ["Si", 0.1665, 0.6666, 0.5708], ["Si", 0.3325, 0.9999, 0.5703], ["Si", 0.1667, 0.1669, 0.5701], ["Si", 0.3332, 0.5004, 0.5704], ["Si", 0.4996, 0.8338, 0.5701], ["Si", 0.5003, 0.3344, 0.5704], ["Si", 0.6667, 0.6666, 0.5704], ["Si", 0.8338, 0.0008, 0.5699], ["Si", 0.6664, 0.1666, 0.5706], ["Si", 0.833, 0.5003, 0.5706], ["Si", 0.9997, 0.8333, 0.5706], ["Si", 0.9995, 0.3339, 0.5704], ["C", 0.1667, 0.5, 0.556], ["C", 0.3333, 0.8333, 0.556], ["C", 0.1667, 1.0, 0.556], ["C", 0.3333, 0.3333, 0.556], ["C", 0.5, 0.6667, 0.556], ["C", 0.5, 0.1667, 0.556], ["C", 0.6667, 0.5, 0.556], ["C", 0.8333, 0.8333, 0.556], ["C", 0.6667, 1.0, 0.556], ["C", 0.8333, 0.3333, 0.556], ["C", 0.0, 0.6667, 0.556], ["C", 0.0, 0.1667, 0.556], ["Si", 0.1667, 0.5, 0.5126], ["Si", 0.3333, 0.8333, 0.5126], ["Si", 0.1667, 1.0, 0.5126], ["Si", 0.3333, 0.3333, 0.5126], ["Si", 0.5, 0.6667, 0.5126], ["Si", 0.5, 0.1667, 0.5126], ["Si", 0.6667, 0.5, 0.5126], ["Si", 0.8333, 0.8333, 0.5126], ["Si", 0.6667, 1.0, 0.5126], ["Si", 0.8333, 0.3333, 0.5126], ["Si", 0.0, 0.6667, 0.5126], ["Si", 0.0, 0.1667, 0.5126], ["C", 0.1667, 0.6667, 0.4981], ["C", 0.3333, 0.0, 0.4981], ["C", 0.1667, 0.1667, 0.4981], ["C", 0.3333, 0.5, 0.4981], ["C", 0.5, 0.8333, 0.4981], ["C", 0.5, 0.3333, 0.4981], ["C", 0.6667, 0.6667, 0.4981], ["C", 0.8333, 0.0, 0.4981], ["C", 0.6667, 0.1667, 0.4981], ["C", 0.8333, 0.5, 0.4981], ["C", 0.0, 0.8333, 0.4981], ["C", 0.0, 0.3333, 0.4981], ["Si", 0.1667, 0.6667, 0.4549], ["Si", 0.3333, 0.0, 0.4549], ["Si", 0.1667, 0.1667, 0.4549], ["Si", 0.3333, 0.5, 0.4549], ["Si", 0.5, 0.8333, 0.4549], ["Si", 0.5, 0.3333, 0.4549], ["Si", 0.6667, 0.6667, 0.4549], ["Si", 0.8333, 0.0, 0.4549], ["Si", 0.6667, 0.1667, 0.4549], ["Si", 0.8333, 0.5, 0.4549], ["Si", 0.0, 0.8333, 0.4549], ["Si", 0.0, 0.3333, 0.4549], ["C", 1.0, 0.5, 0.4406], ["C", 0.1667, 0.8333, 0.4406], ["C", 0.0, 0.0, 0.4406], ["C", 0.1667, 0.3333, 0.4406], ["C", 0.3333, 0.6667, 0.4406], ["C", 0.3333, 0.1667, 0.4406], ["C", 0.5, 0.5, 0.4406], ["C", 0.6667, 0.8333, 0.4406], ["C", 0.5, 1.0, 0.4406], ["C", 0.6667, 0.3333, 0.4406], ["C", 0.8333, 0.6667, 0.4406], ["C", 0.8333, 0.1667, 0.4406], ["Si", 1.0, 0.5, 0.3972], ["Si", 0.1667, 0.8333, 0.3972], ["Si", 0.0, 0.0, 0.3972], ["Si", 0.1667, 0.3333, 0.3972], ["Si", 0.3333, 0.6667, 0.3972], ["Si", 0.3333, 0.1667, 0.3972], ["Si", 0.5, 0.5, 0.3972], ["Si", 0.6667, 0.8333, 0.3972], ["Si", 0.5, 1.0, 0.3972], ["Si", 0.6667, 0.3333, 0.3972], ["Si", 0.8333, 0.6667, 0.3972], ["Si", 0.8333, 0.1667, 0.3972], ["C", 0.1667, 0.6667, 0.3827], ["C", 0.3333, 0.0, 0.3827], ["C", 0.1667, 0.1667, 0.3827], ["C", 0.3333, 0.5, 0.3827], ["C", 0.5, 0.8333, 0.3827], ["C", 0.5, 0.3333, 0.3827], ["C", 0.6667, 0.6667, 0.3827], ["C", 0.8333, 0.0, 0.3827], ["C", 0.6667, 0.1667, 0.3827], ["C", 0.8333, 0.5, 0.3827], ["C", 0.0, 0.8333, 0.3827], ["C", 0.0, 0.3333, 0.3827], ["H", 0.1667, 0.6667, 0.3582], ["H", 0.3333, 0.0, 0.3582], ["H", 0.1667, 0.1667, 0.3582], ["H", 0.3333, 0.5, 0.3582], ["H", 0.5, 0.8333, 0.3582], ["H", 0.5, 0.3333, 0.3582], ["H", 0.6667, 0.6667, 0.3582], ["H", 0.8333, 0.0, 0.3582], ["H", 0.6667, 0.1667, 0.3582], ["H", 0.8333, 0.5, 0.3582], ["H", 0.0, 0.8333, 0.3582], ["H", 0.0, 0.3333, 0.3582], ["Si", 0.0043, 0.5038, 0.0027], ["Si", 0.1692, 0.8357, 0.0007], ["Si", 0.0043, 0.0051, 0.0001], ["Si", 0.1721, 0.3352, 0.0002], ["Si", 0.3343, 0.6687, 0.0002], ["Si", 0.3387, 0.1695, 0.9988], ["Si", 0.5018, 0.5058, 0.9991], ["Si", 0.6666, 0.8374, 0.9985], ["Si", 0.5006, 0.001, 0.0015], ["Si", 0.6719, 0.3395, 0.0008], ["Si", 0.836, 0.6724, 0.001], ["Si", 0.8342, 0.1685, 0.9998], ["C", 0.1694, 0.67, 0.015], ["C", 0.3352, 0.0029, 0.0147], ["C", 0.1714, 0.1682, 0.0141], ["C", 0.3356, 0.503, 0.0145], ["C", 0.5017, 0.8351, 0.0145], ["C", 0.503, 0.3375, 0.0136], ["C", 0.6688, 0.6715, 0.0139], ["C", 0.8351, 0.0021, 0.0138], ["C", 0.6682, 0.1701, 0.0142], ["C", 0.837, 0.5055, 0.0148], ["C", 0.0026, 0.8373, 0.0144], ["C", 0.0026, 0.3349, 0.0145], ["Si", 0.1675, 0.6673, 0.0582], ["Si", 0.3336, 0.0008, 0.0579], ["Si", 0.1676, 0.1667, 0.0576], ["Si", 0.3338, 0.5005, 0.0577], ["Si", 0.5006, 0.8333, 0.0578], ["Si", 0.5, 0.3339, 0.0574], ["Si", 0.6668, 0.6677, 0.0575], ["Si", 0.8334, 0.0001, 0.0574], ["Si", 0.6668, 0.1672, 0.0578], ["Si", 0.8336, 0.501, 0.0582], ["Si", 0.0003, 0.8342, 0.0579], ["Si", 0.0005, 0.3332, 0.0578], ["C", 0.1667, 0.5, 0.072], ["C", 0.3333, 0.8333, 0.072], ["C", 0.1667, 1.0, 0.072], ["C", 0.3333, 0.3333, 0.072], ["C", 0.5, 0.6667, 0.072], ["C", 0.5, 0.1667, 0.072], ["C", 0.6667, 0.5, 0.072], ["C", 0.8333, 0.8333, 0.072], ["C", 0.6667, 1.0, 0.072], ["C", 0.8333, 0.3333, 0.072], ["C", 0.0, 0.6667, 0.072], ["C", 0.0, 0.1667, 0.072], ["Si", 0.1667, 0.5, 0.1154], ["Si", 0.3333, 0.8333, 0.1154], ["Si", 0.1667, 1.0, 0.1154], ["Si", 0.3333, 0.3333, 0.1154], ["Si", 0.5, 0.6667, 0.1154], ["Si", 0.5, 0.1667, 0.1154], ["Si", 0.6667, 0.5, 0.1154], ["Si", 0.8333, 0.8333, 0.1154], ["Si", 0.6667, 1.0, 0.1154], ["Si", 0.8333, 0.3333, 0.1154], ["Si", 0.0, 0.6667, 0.1154], ["Si", 0.0, 0.1667, 0.1154], ["C", 0.1667, 0.6667, 0.1299], ["C", 0.3333, 0.0, 0.1299], ["C", 0.1667, 0.1667, 0.1299], ["C", 0.3333, 0.5, 0.1299], ["C", 0.5, 0.8333, 0.1299], ["C", 0.5, 0.3333, 0.1299], ["C", 0.6667, 0.6667, 0.1299], ["C", 0.8333, 0.0, 0.1299], ["C", 0.6667, 0.1667, 0.1299], ["C", 0.8333, 0.5, 0.1299], ["C", 0.0, 0.8333, 0.1299], ["C", 0.0, 0.3333, 0.1299], ["Si", 0.1667, 0.6667, 0.1731], ["Si", 0.3333, 0.0, 0.1731], ["Si", 0.1667, 0.1667, 0.1731], ["Si", 0.3333, 0.5, 0.1731], ["Si", 0.5, 0.8333, 0.1731], ["Si", 0.5, 0.3333, 0.1731], ["Si", 0.6667, 0.6667, 0.1731], ["Si", 0.8333, 0.0, 0.1731], ["Si", 0.6667, 0.1667, 0.1731], ["Si", 0.8333, 0.5, 0.1731], ["Si", 0.0, 0.8333, 0.1731], ["Si", 0.0, 0.3333, 0.1731], ["C", 1.0, 0.5, 0.1874], ["C", 0.1667, 0.8333, 0.1874], ["C", 0.0, 0.0, 0.1874], ["C", 0.1667, 0.3333, 0.1874], ["C", 0.3333, 0.6667, 0.1874], ["C", 0.3333, 0.1667, 0.1874], ["C", 0.5, 0.5, 0.1874], ["C", 0.6667, 0.8333, 0.1874], ["C", 0.5, 1.0, 0.1874], ["C", 0.6667, 0.3333, 0.1874], ["C", 0.8333, 0.6667, 0.1874], ["C", 0.8333, 0.1667, 0.1874], ["Si", 1.0, 0.5, 0.2308], ["Si", 0.1667, 0.8333, 0.2308], ["Si", 0.0, 0.0, 0.2308], ["Si", 0.1667, 0.3333, 0.2308], ["Si", 0.3333, 0.6667, 0.2308], ["Si", 0.3333, 0.1667, 0.2308], ["Si", 0.5, 0.5, 0.2308], ["Si", 0.6667, 0.8333, 0.2308], ["Si", 0.5, 1.0, 0.2308], ["Si", 0.6667, 0.3333, 0.2308], ["Si", 0.8333, 0.6667, 0.2308], ["Si", 0.8333, 0.1667, 0.2308], ["C", 0.1667, 0.6667, 0.2453], ["C", 0.3333, 0.0, 0.2453], ["C", 0.1667, 0.1667, 0.2453], ["C", 0.3333, 0.5, 0.2453], ["C", 0.5, 0.8333, 0.2453], ["C", 0.5, 0.3333, 0.2453], ["C", 0.6667, 0.6667, 0.2453], ["C", 0.8333, 0.0, 0.2453], ["C", 0.6667, 0.1667, 0.2453], ["C", 0.8333, 0.5, 0.2453], ["C", 0.0, 0.8333, 0.2453], ["C", 0.0, 0.3333, 0.2453], ["H", 0.1667, 0.6667, 0.2698], ["H", 0.3333, 0.0, 0.2698], ["H", 0.1667, 0.1667, 0.2698], ["H", 0.3333, 0.5, 0.2698], ["H", 0.5, 0.8333, 0.2698], ["H", 0.5, 0.3333, 0.2698], ["H", 0.6667, 0.6667, 0.2698], ["H", 0.8333, 0.0, 0.2698], ["H", 0.6667, 0.1667, 0.2698], ["H", 0.8333, 0.5, 0.2698], ["H", 0.0, 0.8333, 0.2698], ["H", 0.0, 0.3333, 0.2698], ["O", 0.3239, 0.2554, 0.7759], ["O", 0.1838, 0.0162, 0.9084], ["O", 0.0888, 0.7814, 0.8482], ["Al", 0.9279, 0.731, 0.8203], ["Hf", 0.5186, 0.9786, 0.7527], ["Hf", 0.9917, 0.6963, 0.6985], ["O", 0.5859, 0.6224, 0.8979], ["N", 0.4803, 0.822, 0.7215], ["Hf", 0.1754, 0.6337, 0.8747], ["Hf", 0.0295, 0.8624, 0.8827], ["Hf", 0.8407, 0.3262, 0.6948], ["O", 0.6295, 0.4553, 0.7796], ["N", 0.1704, 0.3248, 0.9614], ["O", 0.2769, 0.828, 0.899], ["N", 0.4961, 0.5126, 0.6686], ["O", 0.2092, 0.1778, 0.8391], ["O", 0.788, 0.0602, 0.8937], ["O", 0.3578, 0.6855, 0.6666], ["N", 0.9269, 0.1746, 0.8276], ["Hf", 0.4575, 0.4465, 0.757], ["Hf", 0.4348, 0.4824, 0.8702], ["N", 0.4905, 0.3363, 0.72], ["N", 0.6622, 0.329, 0.6681], ["Al", 0.0109, 0.4879, 0.8063], ["Hf", 0.4644, 0.9443, 0.8694], ["Hf", 0.96, 0.1128, 0.6986], ["O", 0.4751, 0.9982, 0.6661], ["N", 0.6683, 0.8411, 0.9578], ["O", 0.8417, 0.348, 0.7912], ["O", 0.0018, 0.5034, 0.9642], ["N", 0.3302, 0.7407, 0.843], ["N", 0.6232, 0.9423, 0.8422], ["Hf", 0.9281, 0.2498, 0.8708], ["Hf", 0.1832, 0.1873, 0.9308], ["Hf", 0.3249, 0.9737, 0.9342], ["O", 0.8419, 0.1703, 0.6661], ["O", 0.0312, 0.665, 0.7979], ["N", 0.9896, 0.3086, 0.7205], ["Hf", 0.3169, 0.3308, 0.6917], ["Al", 0.838, 0.8422, 0.9465], ["O", 0.4954, 0.9943, 0.9635], ["O", 0.844, 0.6854, 0.962], ["O", 0.1758, 0.8377, 0.9633], ["N", 0.832, 0.6661, 0.6685], ["N", 0.6623, 0.1859, 0.7251], ["Hf", 0.4943, 0.1644, 0.6976], ["O", 0.5434, 0.8387, 0.9031], ["O", 0.8579, 0.8487, 0.907], ["O", 0.3839, 0.029, 0.8396], ["Hf", 0.3829, 0.201, 0.8172], ["N", 0.3491, 0.1697, 0.9582], ["N", 0.5058, 0.3926, 0.8386], ["O", 0.1591, 0.162, 0.7177], ["O", 0.2981, 0.5539, 0.8946], ["Hf", 0.1509, 0.4887, 0.7382], ["O", 0.3409, 0.1808, 0.6655], ["Hf", 0.2385, 0.8333, 0.8113], ["N", 0.3747, 0.8258, 0.782], ["O", 0.5791, 0.6721, 0.8423], ["N", 0.0036, 0.8358, 0.7317], ["Hf", 0.7114, 0.8418, 0.8719], ["Hf", 0.866, 0.5251, 0.933], ["Hf", 0.3269, 0.8272, 0.6963], ["O", 0.7198, 0.2328, 0.8537], ["Hf", 0.0011, 0.331, 0.9403], ["O", 0.672, 0.8499, 0.6633], ["O", 0.3371, 0.6712, 0.9628], ["O", 0.3312, 0.4832, 0.7252], ["Hf", 0.519, 0.3612, 0.9371], ["Hf", 0.7258, 0.1253, 0.8133], ["O", 0.6664, 0.9575, 0.7817], ["O", 0.6852, 0.4395, 0.9057], ["O", 0.1508, 0.6584, 0.7178], ["O", 0.8011, 0.9529, 0.7203], ["Hf", 0.7927, 0.4348, 0.8664], ["N", 0.3434, 0.9957, 0.7263], ["N", 0.9126, 0.8876, 0.8465], ["O", 0.9903, 0.0207, 0.7718], ["O", 0.499, 0.6013, 0.7886], ["O", 0.0002, 0.9978, 0.9614], ["O", 0.7968, 0.7315, 0.7935], ["O", 0.6471, 0.6452, 0.7265], ["O", 0.9733, 0.6642, 0.8994], ["Hf", 0.664, 0.0244, 0.9318], ["O", 0.5628, 0.1599, 0.7865], ["O", 0.9983, 0.0115, 0.6647], ["N", 0.5063, 0.5157, 0.9597], ["O", 0.0651, 0.2436, 0.9036], ["Hf", 0.8322, 0.8338, 0.7516], ["O", 0.8303, 0.4955, 0.7213], ["Hf", 0.0247, 0.0627, 0.8173], ["Hf", 0.5505, 0.7202, 0.6949], ["Hf", 0.4997, 0.7766, 0.8093], ["O", 0.1383, 0.4836, 0.7819], ["O", 0.687, 0.3631, 0.9628], ["Hf", 0.4675, 0.6578, 0.9322], ["O", 0.5216, 0.0791, 0.9087], ["O", 0.1574, 0.8216, 0.6669], ["O", 0.365, 0.3264, 0.9049], ["O", 0.9852, 0.5007, 0.6669], ["O", 0.1978, 0.9875, 0.7942], ["O", 0.1609, 0.3241, 0.665], ["N", 0.9078, 0.3903, 0.9059], ["Al", 0.6325, 0.5666, 0.814], ["Hf", 0.6629, 0.5021, 0.6923], ["N", 0.8275, 0.1689, 0.9605], ["Hf", 0.1783, 0.0261, 0.7482], ["Hf", 0.7028, 0.3362, 0.7601], ["N", 0.0028, 0.4691, 0.8494], ["O", 0.7874, 0.5759, 0.8377]]}, "structure_after_r2scan": {"lattice_angstrom": [[9.228, 5.328, 0.0], [-9.228, 5.328, 0.0], [0.0, 0.0, 43.637]], "sites_fractional": [["Si", 0.9963, 0.4996, 0.6289], ["Si", 0.1622, 0.831, 0.6286], ["Si", 0.9994, 0.0008, 0.6274], ["Si", 0.1644, 0.3324, 0.6273], ["Si", 0.3364, 0.6681, 0.6281], ["Si", 0.3328, 0.1688, 0.6276], ["Si", 0.4999, 0.5047, 0.6294], ["Si", 0.6681, 0.838, 0.6256], ["Si", 0.4955, 0.9981, 0.628], ["Si", 0.6655, 0.3329, 0.6289], ["Si", 0.8314, 0.6673, 0.6297], ["Si", 0.8334, 0.1643, 0.6275], ["C", 0.1662, 0.666, 0.6149], ["C", 0.3295, 0.9994, 0.6143], ["C", 0.1666, 0.1672, 0.6132], ["C", 0.3322, 0.5003, 0.6141], ["C", 0.4987, 0.835, 0.6129], ["C", 0.5001, 0.336, 0.6142], ["C", 0.6663, 0.6683, 0.6139], ["C", 0.8351, 0.0022, 0.6123], ["C", 0.6651, 0.1648, 0.6147], ["C", 0.8315, 0.5005, 0.614], ["C", 0.9984, 0.8328, 0.6143], ["C", 0.9983, 0.3339, 0.614], ["Si", 0.1664, 0.6662, 0.5709], ["Si", 0.3322, 0.9996, 0.5705], ["Si", 0.1668, 0.1667, 0.5702], ["Si", 0.3334, 0.5001, 0.5706], ["Si", 0.4995, 0.8337, 0.57], ["Si", 0.5003, 0.3344, 0.5708], ["Si", 0.6666, 0.6662, 0.5706], ["Si", 0.8339, 0.0007, 0.5697], ["Si", 0.6664, 0.1662, 0.5707], ["Si", 0.8328, 0.5001, 0.5708], ["Si", 0.9995, 0.8328, 0.5707], ["Si", 0.9996, 0.3336, 0.5705], ["C", 0.1667, 0.5, 0.556], ["C", 0.3333, 0.8333, 0.556], ["C", 0.1667, 1.0, 0.556], ["C", 0.3333, 0.3333, 0.556], ["C", 0.5, 0.6667, 0.556], ["C", 0.5, 0.1667, 0.556], ["C", 0.6667, 0.5, 0.556], ["C", 0.8333, 0.8333, 0.556], ["C", 0.6667, 1.0, 0.556], ["C", 0.8333, 0.3333, 0.556], ["C", 0.0, 0.6667, 0.556], ["C", 0.0, 0.1667, 0.556], ["Si", 0.1667, 0.5, 0.5126], ["Si", 0.3333, 0.8333, 0.5126], ["Si", 0.1667, 1.0, 0.5126], ["Si", 0.3333, 0.3333, 0.5126], ["Si", 0.5, 0.6667, 0.5126], ["Si", 0.5, 0.1667, 0.5126], ["Si", 0.6667, 0.5, 0.5126], ["Si", 0.8333, 0.8333, 0.5126], ["Si", 0.6667, 1.0, 0.5126], ["Si", 0.8333, 0.3333, 0.5126], ["Si", 0.0, 0.6667, 0.5126], ["Si", 0.0, 0.1667, 0.5126], ["C", 0.1667, 0.6667, 0.4981], ["C", 0.3333, 0.0, 0.4981], ["C", 0.1667, 0.1667, 0.4981], ["C", 0.3333, 0.5, 0.4981], ["C", 0.5, 0.8333, 0.4981], ["C", 0.5, 0.3333, 0.4981], ["C", 0.6667, 0.6667, 0.4981], ["C", 0.8333, 0.0, 0.4981], ["C", 0.6667, 0.1667, 0.4981], ["C", 0.8333, 0.5, 0.4981], ["C", 0.0, 0.8333, 0.4981], ["C", 0.0, 0.3333, 0.4981], ["Si", 0.1667, 0.6667, 0.4549], ["Si", 0.3333, 0.0, 0.4549], ["Si", 0.1667, 0.1667, 0.4549], ["Si", 0.3333, 0.5, 0.4549], ["Si", 0.5, 0.8333, 0.4549], ["Si", 0.5, 0.3333, 0.4549], ["Si", 0.6667, 0.6667, 0.4549], ["Si", 0.8333, 0.0, 0.4549], ["Si", 0.6667, 0.1667, 0.4549], ["Si", 0.8333, 0.5, 0.4549], ["Si", 0.0, 0.8333, 0.4549], ["Si", 0.0, 0.3333, 0.4549], ["C", 1.0, 0.5, 0.4406], ["C", 0.1667, 0.8333, 0.4406], ["C", 0.0, 0.0, 0.4406], ["C", 0.1667, 0.3333, 0.4406], ["C", 0.3333, 0.6667, 0.4406], ["C", 0.3333, 0.1667, 0.4406], ["C", 0.5, 0.5, 0.4406], ["C", 0.6667, 0.8333, 0.4406], ["C", 0.5, 1.0, 0.4406], ["C", 0.6667, 0.3333, 0.4406], ["C", 0.8333, 0.6667, 0.4406], ["C", 0.8333, 0.1667, 0.4406], ["Si", 1.0, 0.5, 0.3972], ["Si", 0.1667, 0.8333, 0.3972], ["Si", 0.0, 0.0, 0.3972], ["Si", 0.1667, 0.3333, 0.3972], ["Si", 0.3333, 0.6667, 0.3972], ["Si", 0.3333, 0.1667, 0.3972], ["Si", 0.5, 0.5, 0.3972], ["Si", 0.6667, 0.8333, 0.3972], ["Si", 0.5, 1.0, 0.3972], ["Si", 0.6667, 0.3333, 0.3972], ["Si", 0.8333, 0.6667, 0.3972], ["Si", 0.8333, 0.1667, 0.3972], ["C", 0.1667, 0.6667, 0.3827], ["C", 0.3333, 0.0, 0.3827], ["C", 0.1667, 0.1667, 0.3827], ["C", 0.3333, 0.5, 0.3827], ["C", 0.5, 0.8333, 0.3827], ["C", 0.5, 0.3333, 0.3827], ["C", 0.6667, 0.6667, 0.3827], ["C", 0.8333, 0.0, 0.3827], ["C", 0.6667, 0.1667, 0.3827], ["C", 0.8333, 0.5, 0.3827], ["C", 0.0, 0.8333, 0.3827], ["C", 0.0, 0.3333, 0.3827], ["H", 0.1667, 0.6667, 0.3582], ["H", 0.3333, 0.0, 0.3582], ["H", 0.1667, 0.1667, 0.3582], ["H", 0.3333, 0.5, 0.3582], ["H", 0.5, 0.8333, 0.3582], ["H", 0.5, 0.3333, 0.3582], ["H", 0.6667, 0.6667, 0.3582], ["H", 0.8333, 0.0, 0.3582], ["H", 0.6667, 0.1667, 0.3582], ["H", 0.8333, 0.5, 0.3582], ["H", 0.0, 0.8333, 0.3582], ["H", 0.0, 0.3333, 0.3582], ["Si", 0.0014, 0.4991, 0.002], ["Si", 0.1679, 0.8317, 0.0004], ["Si", 0.0002, 0.9989, 0.9998], ["Si", 0.1697, 0.3306, 0.9997], ["Si", 0.3314, 0.6638, 0.9998], ["Si", 0.3371, 0.1657, 0.998], ["Si", 0.4982, 0.5013, 0.9997], ["Si", 0.6638, 0.8315, 0.9982], ["Si", 0.4988, 0.9966, 0.0011], ["Si", 0.6669, 0.3358, 1.0], ["Si", 0.8338, 0.6668, 0.0007], ["Si", 0.8308, 0.1631, 0.9994], ["C", 0.1667, 0.6655, 0.0147], ["C", 0.334, 0.9994, 0.0144], ["C", 0.1684, 0.1631, 0.0137], ["C", 0.3322, 0.4991, 0.0148], ["C", 0.4993, 0.8308, 0.0143], ["C", 0.4999, 0.3336, 0.0139], ["C", 0.6673, 0.6672, 0.0139], ["C", 0.8324, 0.9975, 0.0137], ["C", 0.6656, 0.1669, 0.0137], ["C", 0.8344, 0.5006, 0.0144], ["C", 0.0007, 0.8327, 0.0141], ["C", 0.9999, 0.3308, 0.0142], ["Si", 0.167, 0.6665, 0.0579], ["Si", 0.3334, 0.0004, 0.0576], ["Si", 0.1672, 0.1658, 0.0573], ["Si", 0.333, 0.4997, 0.0576], ["Si", 0.5001, 0.8325, 0.0575], ["Si", 0.4994, 0.333, 0.0573], ["Si", 0.6667, 0.6671, 0.0574], ["Si", 0.8329, 0.9993, 0.0573], ["Si", 0.6663, 0.1668, 0.0574], ["Si", 0.8332, 0.5002, 0.0579], ["Si", 0.0001, 0.8335, 0.0576], ["Si", 0.0001, 0.3325, 0.0576], ["C", 0.1667, 0.5, 0.072], ["C", 0.3333, 0.8333, 0.072], ["C", 0.1667, 1.0, 0.072], ["C", 0.3333, 0.3333, 0.072], ["C", 0.5, 0.6667, 0.072], ["C", 0.5, 0.1667, 0.072], ["C", 0.6667, 0.5, 0.072], ["C", 0.8333, 0.8333, 0.072], ["C", 0.6667, 1.0, 0.072], ["C", 0.8333, 0.3333, 0.072], ["C", 0.0, 0.6667, 0.072], ["C", 0.0, 0.1667, 0.072], ["Si", 0.1667, 0.5, 0.1154], ["Si", 0.3333, 0.8333, 0.1154], ["Si", 0.1667, 1.0, 0.1154], ["Si", 0.3333, 0.3333, 0.1154], ["Si", 0.5, 0.6667, 0.1154], ["Si", 0.5, 0.1667, 0.1154], ["Si", 0.6667, 0.5, 0.1154], ["Si", 0.8333, 0.8333, 0.1154], ["Si", 0.6667, 1.0, 0.1154], ["Si", 0.8333, 0.3333, 0.1154], ["Si", 0.0, 0.6667, 0.1154], ["Si", 0.0, 0.1667, 0.1154], ["C", 0.1667, 0.6667, 0.1299], ["C", 0.3333, 0.0, 0.1299], ["C", 0.1667, 0.1667, 0.1299], ["C", 0.3333, 0.5, 0.1299], ["C", 0.5, 0.8333, 0.1299], ["C", 0.5, 0.3333, 0.1299], ["C", 0.6667, 0.6667, 0.1299], ["C", 0.8333, 0.0, 0.1299], ["C", 0.6667, 0.1667, 0.1299], ["C", 0.8333, 0.5, 0.1299], ["C", 0.0, 0.8333, 0.1299], ["C", 0.0, 0.3333, 0.1299], ["Si", 0.1667, 0.6667, 0.1731], ["Si", 0.3333, 0.0, 0.1731], ["Si", 0.1667, 0.1667, 0.1731], ["Si", 0.3333, 0.5, 0.1731], ["Si", 0.5, 0.8333, 0.1731], ["Si", 0.5, 0.3333, 0.1731], ["Si", 0.6667, 0.6667, 0.1731], ["Si", 0.8333, 0.0, 0.1731], ["Si", 0.6667, 0.1667, 0.1731], ["Si", 0.8333, 0.5, 0.1731], ["Si", 0.0, 0.8333, 0.1731], ["Si", 0.0, 0.3333, 0.1731], ["C", 1.0, 0.5, 0.1874], ["C", 0.1667, 0.8333, 0.1874], ["C", 0.0, 0.0, 0.1874], ["C", 0.1667, 0.3333, 0.1874], ["C", 0.3333, 0.6667, 0.1874], ["C", 0.3333, 0.1667, 0.1874], ["C", 0.5, 0.5, 0.1874], ["C", 0.6667, 0.8333, 0.1874], ["C", 0.5, 1.0, 0.1874], ["C", 0.6667, 0.3333, 0.1874], ["C", 0.8333, 0.6667, 0.1874], ["C", 0.8333, 0.1667, 0.1874], ["Si", 1.0, 0.5, 0.2308], ["Si", 0.1667, 0.8333, 0.2308], ["Si", 0.0, 0.0, 0.2308], ["Si", 0.1667, 0.3333, 0.2308], ["Si", 0.3333, 0.6667, 0.2308], ["Si", 0.3333, 0.1667, 0.2308], ["Si", 0.5, 0.5, 0.2308], ["Si", 0.6667, 0.8333, 0.2308], ["Si", 0.5, 1.0, 0.2308], ["Si", 0.6667, 0.3333, 0.2308], ["Si", 0.8333, 0.6667, 0.2308], ["Si", 0.8333, 0.1667, 0.2308], ["C", 0.1667, 0.6667, 0.2453], ["C", 0.3333, 0.0, 0.2453], ["C", 0.1667, 0.1667, 0.2453], ["C", 0.3333, 0.5, 0.2453], ["C", 0.5, 0.8333, 0.2453], ["C", 0.5, 0.3333, 0.2453], ["C", 0.6667, 0.6667, 0.2453], ["C", 0.8333, 0.0, 0.2453], ["C", 0.6667, 0.1667, 0.2453], ["C", 0.8333, 0.5, 0.2453], ["C", 0.0, 0.8333, 0.2453], ["C", 0.0, 0.3333, 0.2453], ["H", 0.1667, 0.6667, 0.2698], ["H", 0.3333, 0.0, 0.2698], ["H", 0.1667, 0.1667, 0.2698], ["H", 0.3333, 0.5, 0.2698], ["H", 0.5, 0.8333, 0.2698], ["H", 0.5, 0.3333, 0.2698], ["H", 0.6667, 0.6667, 0.2698], ["H", 0.8333, 0.0, 0.2698], ["H", 0.6667, 0.1667, 0.2698], ["H", 0.8333, 0.5, 0.2698], ["H", 0.0, 0.8333, 0.2698], ["H", 0.0, 0.3333, 0.2698], ["O", 0.3294, 0.2434, 0.7758], ["O", 0.1705, 0.9944, 0.9098], ["O", 0.094, 0.7735, 0.8491], ["Al", 0.9345, 0.7321, 0.8207], ["Hf", 0.516, 0.9664, 0.7528], ["Hf", 0.9917, 0.6938, 0.6994], ["O", 0.5363, 0.5442, 0.9031], ["N", 0.4774, 0.8107, 0.7214], ["Hf", 0.1652, 0.6231, 0.8747], ["Hf", 0.0236, 0.8425, 0.8839], ["Hf", 0.8419, 0.3204, 0.6946], ["O", 0.6228, 0.4365, 0.7831], ["N", 0.1674, 0.3166, 0.961], ["O", 0.2806, 0.8181, 0.8993], ["N", 0.4994, 0.5122, 0.6698], ["O", 0.2421, 0.2144, 0.838], ["O", 0.7836, 0.0502, 0.8925], ["O", 0.3578, 0.6829, 0.6658], ["N", 0.9309, 0.1646, 0.8281], ["Hf", 0.4606, 0.4399, 0.7581], ["Hf", 0.4095, 0.4382, 0.8688], ["N", 0.4914, 0.3292, 0.7206], ["N", 0.6618, 0.3245, 0.6686], ["Al", 0.0067, 0.4811, 0.8063], ["Hf", 0.4646, 0.9303, 0.8691], ["Hf", 0.9558, 0.0995, 0.699], ["O", 0.4725, 0.992, 0.666], ["N", 0.6643, 0.8317, 0.9574], ["O", 0.8424, 0.3383, 0.7896], ["O", 0.9963, 0.4932, 0.9636], ["N", 0.3274, 0.7304, 0.8427], ["N", 0.6209, 0.9298, 0.8397], ["Hf", 0.928, 0.2484, 0.8709], ["Hf", 0.1727, 0.1682, 0.9318], ["Hf", 0.3262, 0.9674, 0.9341], ["O", 0.8438, 0.1659, 0.6661], ["O", 0.0319, 0.6609, 0.7978], ["N", 0.9886, 0.2979, 0.7203], ["Hf", 0.3152, 0.328, 0.6925], ["Al", 0.8308, 0.8282, 0.9455], ["O", 0.4957, 0.9874, 0.9631], ["O", 0.8403, 0.6763, 0.9617], ["O", 0.1776, 0.8341, 0.9632], ["N", 0.8302, 0.6628, 0.6694], ["N", 0.6607, 0.1768, 0.725], ["Hf", 0.4923, 0.1557, 0.6976], ["O", 0.5506, 0.819, 0.9007], ["O", 0.8414, 0.8208, 0.9056], ["O", 0.386, 0.0207, 0.8396], ["Hf", 0.4072, 0.1992, 0.8166], ["N", 0.347, 0.1649, 0.9576], ["N", 0.5364, 0.3766, 0.8432], ["O", 0.156, 0.1507, 0.7174], ["O", 0.283, 0.535, 0.8931], ["Hf", 0.1472, 0.4794, 0.7388], ["O", 0.3399, 0.179, 0.6658], ["Hf", 0.2396, 0.8265, 0.8116], ["N", 0.3748, 0.814, 0.7824], ["O", 0.5817, 0.6567, 0.8467], ["N", 0.0014, 0.8314, 0.7331], ["Hf", 0.7282, 0.856, 0.8678], ["Hf", 0.8582, 0.5097, 0.9325], ["Hf", 0.3255, 0.8139, 0.6953], ["O", 0.7143, 0.2121, 0.8514], ["Hf", 0.998, 0.3215, 0.9401], ["O", 0.6739, 0.8564, 0.6623], ["O", 0.3315, 0.6627, 0.9623], ["O", 0.3235, 0.4662, 0.728], ["Hf", 0.5115, 0.3679, 0.9343], ["Hf", 0.7343, 0.1143, 0.8115], ["O", 0.6696, 0.9447, 0.7797], ["O", 0.6838, 0.4272, 0.9051], ["O", 0.1481, 0.6483, 0.7172], ["O", 0.7867, 0.9259, 0.718], ["Hf", 0.7604, 0.4097, 0.8641], ["N", 0.3416, 0.9855, 0.7262], ["N", 0.931, 0.8919, 0.8454], ["O", 0.9912, 0.019, 0.773], ["O", 0.4918, 0.5777, 0.7933], ["O", 0.9919, 0.9861, 0.9609], ["O", 0.793, 0.7205, 0.7944], ["O", 0.6475, 0.6347, 0.73], ["O", 0.9841, 0.6527, 0.9011], ["Hf", 0.6623, 0.0106, 0.9316], ["O", 0.5621, 0.1489, 0.7865], ["O", 0.997, 0.0078, 0.6644], ["N", 0.4968, 0.5103, 0.9609], ["O", 0.0544, 0.2266, 0.9041], ["Hf", 0.8325, 0.8322, 0.7545], ["O", 0.8306, 0.4886, 0.7216], ["Hf", 0.0504, 0.0745, 0.8179], ["Hf", 0.5819, 0.7372, 0.6973], ["Hf", 0.4909, 0.7573, 0.8103], ["O", 0.136, 0.4752, 0.7826], ["O", 0.6748, 0.3602, 0.9621], ["Hf", 0.4556, 0.6424, 0.931], ["O", 0.521, 0.0627, 0.9079], ["O", 0.1547, 0.8162, 0.6672], ["O", 0.3421, 0.2849, 0.9027], ["O", 0.983, 0.4945, 0.6667], ["O", 0.196, 0.9838, 0.7961], ["O", 0.1644, 0.3226, 0.665], ["N", 0.8953, 0.3708, 0.9058], ["Al", 0.639, 0.5594, 0.817], ["Hf", 0.6621, 0.4959, 0.6931], ["N", 0.8231, 0.1587, 0.96], ["Hf", 0.1822, 0.0208, 0.7485], ["Hf", 0.7001, 0.3277, 0.7595], ["N", 0.9927, 0.4585, 0.8488], ["O", 0.7987, 0.5806, 0.8393]]}, "definitions": "The barrier for holes is the channel's valence edge less the insulator's, and that for electrons is the insulator's conduction edge less the channel's. By our own rule, the glass's valence edge passes over one filled level for every 20 anions, which in oxides usually puts it 0.2 to 0.7 eV under the highest, and with nitrogen can put it further. Its conduction edge passes over up to as many empty levels that are spread over fewer than ten atoms.", "run_times": ["r²SCAN and HSE06 on the channel's crystal (8 atoms): 8 s on 16 vCPUs (Intel Xeon).", "melt, quench and vibrations of the glass with PET-MAD, 6 runs (105 atoms): 884 to 3,028 s each on 4 vCPUs (AMD EPYC, Intel Xeon).", "r²SCAN relaxation of the glass in the DFT code, 6 runs (105 atoms): 165 to 512 s each on 16 vCPUs (AMD EPYC, Intel Xeon).", "levels of the glass in the DFT code, once with HSE06 and twice with dielectric-dependent PBE0, 6 runs (105 atoms): 536 to 952 s each on 16 vCPUs (AMD EPYC, Intel Xeon).", "melt and quench of the insulator on the channel with PET-MAD, 10 runs (278 atoms): 1,070 to 1,965 s each on 16 vCPUs (AMD EPYC, Intel Xeon).", "r²SCAN relaxation of the stack in the DFT code, 10 runs (374 atoms): 221 to 804 s each on 16 vCPUs (AMD EPYC, Intel Xeon)."]}